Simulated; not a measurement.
{"material": "amorphous Al₀.₆Sc₀.₄O₁.₂₉N₀.₁₄ on GaN", "family": "amorphous insulators on GaN and silicon carbide", "design": {"channel": "GaN", "host": "Al", "guest": "Sc", "share": 0.4, "nitrogen": 0.1}, "what": "one cell of amorphous Al₀.₆Sc₀.₄O₁.₂₉N₀.₁₄", "formula": "Al29Sc20N7O63", "method": "Quenched from the melt with the learned potential PET-MAD, which also gave the vibrations, and relaxed with its cell in r²SCAN (our DFT code). The gap with vibrations is from one snapshot, so its difference from the gap at rest is noisy. A gap is at Γ. It passes over one filled level for every 20 anions, and up to as many empty ones that are spread over fewer than ten atoms. Our DFT code is version 0.2.0, and VASP is version 6.6.1, in our patched build r10. PET-MAD gives forces in two ways, as the gradient of its energy and by a quicker direct prediction, which needn't agree with it. This cell was quenched with the gradient, and the glasses in the method's own check against measurements with the direct forces. The optical permittivity is from r²SCAN in VASP.", "check_against_measurements": {"summary": "Barriers for holes were compared with 18 photoemission values from three groups, mostly of simple oxides on GaN. A change of insulator within one group's values was 0.63 eV off, against 1.03 eV for predicting no change, but among the metal oxides alone it was hardly better than predicting no change. Barriers for electrons failed the same check (1.6 eV off, no better than no change), and oxynitrides, the interface's own dipole and the other properties are unchecked.", "properties": {"barrier for holes": {"bar": "missed, with an error in a change of 0.63 eV, where 0.5 was allowed and predicting no change gives 1.03", "least_change_taken_as_resolved": "0.65 eV"}}, "failed": {"barrier for electrons": "an error in a change of 1.63 eV, against a bar of 0.50 and 1.60 for predicting no change"}}, "known_limit": "Against 12 measured cases on GaN and SiC, ten of this method's conduction edges were within about 0.8 eV, as often high as low. MgO's was about 3 eV too low, and that of an oxide of Al and Ti 1.5 eV too high. So a change in the barrier for electrons between insulators was no better than predicting none.", "caveats": ["By our own rule, a cell is partly crystallised if its cations' strongest Bragg peak is over half a perfect crystal's. Glassy ones have 0.15 to 0.4 of it, and some lie between.", "The hybrid's gaps of these glasses can miss those of real films by about 2 eV either way. Silica's is 9.9 eV against a measured 8.9 (Afanas'ev and Stesmans, 2000), and MgO's barriers on GaN are 2.3 eV for holes and 0.1 for electrons, against a measured 1.2 and 2.8 (Supardan and colleagues, 2019)."], "quench_ps": 14.7, "partly_crystallised": false, "density_g_cm3": 3.286, "optical_permittivity_zz": 3.567, "gap_ev": {"r2scan": 3.88, "hse06": 4.851, "dielectric_dependent_pbe0": 5.856, "dielectric_dependent_pbe0_with_vibrations": 5.553}, "cations": {"Al": {"anions_around": 4.276, "median_bond_angstrom": 1.805}, "Sc": {"anions_around": 5.8, "median_bond_angstrom": 2.11}}, "largest_force_left_ev_angstrom": 0.019, "structure_from_learned_potential": {"lattice_angstrom": [[11.232, 0.0, 0.0], [0.0, 11.232, 0.0], [0.0, 0.0, 11.232]], "sites_fractional": [["O", 0.7578, 0.4398, 0.8552], ["O", 0.3829, 0.5529, 0.0938], ["O", 0.3256, 0.2378, 0.8201], ["O", 0.7526, 0.2164, 0.7505], ["Al", 0.9399, 0.1988, 0.9714], ["O", 0.3127, 0.6817, 0.8606], ["Al", 0.2664, 0.2995, 0.6762], ["O", 0.0101, 0.0306, 0.4046], ["Al", 0.3971, 0.9005, 0.0283], ["N", 0.4388, 0.07, 0.6799], ["O", 0.0534, 0.2885, 0.3571], ["O", 0.5843, 0.8253, 0.7698], ["Sc", 0.0639, 0.405, 0.8723], ["O", 0.8658, 0.8327, 0.5246], ["Al", 0.1824, 0.7996, 0.1747], ["O", 0.2231, 0.4423, 0.7465], ["Al", 0.6077, 0.1148, 0.4006], ["Al", 0.2987, 0.0649, 0.7883], ["Al", 0.3319, 0.4167, 0.1478], ["Al", 0.5192, 0.9675, 0.7828], ["Sc", 0.4599, 0.6756, 0.202], ["Sc", 0.494, 0.3333, 0.4183], ["Sc", 0.1093, 0.1747, 0.4968], ["Al", 0.2521, 0.6874, 0.3969], ["O", 0.7662, 0.0908, 0.3945], ["Al", 0.695, 0.8809, 0.1746], ["Sc", 0.9132, 0.0326, 0.2371], ["O", 0.9887, 0.4555, 0.7136], ["Al", 0.5197, 0.609, 0.5213], ["O", 0.9683, 0.6135, 0.5562], ["O", 0.7262, 0.9829, 0.643], ["Al", 0.6669, 0.7728, 0.8924], ["O", 0.5777, 0.8173, 0.2495], ["O", 0.8493, 0.9961, 0.8888], ["O", 0.8395, 0.8558, 0.2335], ["O", 0.0093, 0.1028, 0.083], ["Sc", 0.8687, 0.0139, 0.5331], ["Al", 0.2436, 0.8029, 0.6059], ["N", 0.1393, 0.8039, 0.4747], ["O", 0.4257, 0.4848, 0.8708], ["O", 0.4027, 0.3099, 0.5917], ["O", 0.2407, 0.6473, 0.6372], ["Sc", 0.1218, 0.5128, 0.595], ["Al", 0.0023, 0.7677, 0.5604], ["N", 0.7382, 0.6011, 0.6523], ["O", 0.5977, 0.7452, 0.5038], ["O", 0.9378, 0.189, 0.5555], ["N", 0.5329, 0.2006, 0.275], ["O", 0.0175, 0.8171, 0.9429], ["O", 0.3978, 0.3004, 0.0585], ["O", 0.0042, 0.5729, 0.908], ["Al", 0.9863, 0.6807, 0.0166], ["Sc", 0.7081, 0.5205, 0.0364], ["O", 0.504, 0.0043, 0.4352], ["O", 0.0178, 0.7669, 0.7195], ["O", 0.6453, 0.3532, 0.0358], ["O", 0.1775, 0.4165, 0.177], ["O", 0.2333, 0.1799, 0.1821], ["N", 0.9919, 0.2364, 0.8212], ["Sc", 0.8865, 0.3089, 0.6796], ["Sc", 0.1818, 0.0402, 0.0731], ["Al", 0.4252, 0.6253, 0.9578], ["Sc", 0.1983, 0.4027, 0.3577], ["N", 0.1657, 0.0378, 0.8894], ["Sc", 0.6169, 0.5161, 0.7631], ["O", 0.7795, 0.1868, 0.9864], ["Al", 0.7635, 0.063, 0.7694], ["O", 0.3971, 0.9536, 0.8807], ["O", 0.1787, 0.3455, 0.5398], ["O", 0.242, 0.8589, 0.0416], ["O", 0.4698, 0.5665, 0.6626], ["O", 0.9929, 0.3382, 0.0291], ["O", 0.6217, 0.5681, 0.1895], ["O", 0.805, 0.5939, 0.3689], ["Sc", 0.4807, 0.831, 0.3993], ["O", 0.6858, 0.8651, 0.0168], ["Al", 0.3313, 0.5677, 0.7489], ["Al", 0.1443, 0.9442, 0.3855], ["Al", 0.5137, 0.2179, 0.6604], ["Sc", 0.6974, 0.2361, 0.1702], ["O", 0.4638, 0.7602, 0.0394], ["O", 0.5965, 0.2178, 0.5228], ["Al", 0.8252, 0.5507, 0.522], ["Sc", 0.0668, 0.2696, 0.175], ["O", 0.7231, 0.0375, 0.1491], ["Al", 0.6984, 0.2929, 0.8884], ["O", 0.5546, 0.3005, 0.8043], ["Al", 0.3991, 0.1732, 0.1729], ["O", 0.5863, 0.4896, 0.4408], ["O", 0.9654, 0.9977, 0.7048], ["O", 0.184, 0.1541, 0.6694], ["Al", 0.7289, 0.0236, 0.9893], ["Sc", 0.1887, 0.8412, 0.8671], ["O", 0.3942, 0.0311, 0.1089], ["Al", 0.9335, 0.8745, 0.8177], ["O", 0.3726, 0.8545, 0.5395], ["N", 0.3074, 0.7681, 0.2675], ["Sc", 0.7099, 0.7941, 0.6288], ["O", 0.1149, 0.9338, 0.2283], ["O", 0.8082, 0.7685, 0.8175], ["Sc", 0.8627, 0.2692, 0.3959], ["O", 0.3698, 0.3933, 0.3016], ["Al", 0.3806, 0.012, 0.5367], ["O", 0.1638, 0.5591, 0.4159], ["O", 0.63, 0.0483, 0.8647], ["O", 0.6077, 0.6256, 0.9189], ["Al", 0.0686, 0.1024, 0.7734], ["O", 0.4067, 0.6452, 0.4196], ["Al", 0.4251, 0.328, 0.9016], ["Al", 0.6834, 0.5062, 0.3179], ["O", 0.0608, 0.6992, 0.1574], ["O", 0.2462, 0.0497, 0.4526], ["O", 0.8817, 0.2085, 0.2256], ["Sc", 0.9047, 0.6135, 0.7556], ["O", 0.2344, 0.9123, 0.7118], ["O", 0.7323, 0.3616, 0.2943], ["O", 0.8481, 0.6358, 0.0877], ["O", 0.8409, 0.3969, 0.5201], ["Sc", 0.8987, 0.6933, 0.2487]]}, "structure_after_r2scan": {"lattice_angstrom": [[11.076, -0.211, -0.014], [-0.211, 11.303, 0.215], [-0.014, 0.215, 11.259]], "sites_fractional": [["O", 0.7602, 0.4509, 0.8615], ["O", 0.3818, 0.5526, 0.0945], ["O", 0.3298, 0.2369, 0.8171], ["O", 0.7503, 0.2219, 0.7493], ["Al", 0.9441, 0.1941, 0.9678], ["O", 0.3137, 0.6807, 0.8579], ["Al", 0.2676, 0.3025, 0.6744], ["O", 0.0116, 0.0337, 0.4028], ["Al", 0.3973, 0.9012, 0.0314], ["N", 0.4413, 0.0701, 0.6793], ["O", 0.0575, 0.2896, 0.3549], ["O", 0.5789, 0.8248, 0.7739], ["Sc", 0.0668, 0.4079, 0.8705], ["O", 0.8601, 0.8359, 0.5295], ["Al", 0.1834, 0.8005, 0.1813], ["O", 0.2227, 0.44, 0.7451], ["Al", 0.6081, 0.1179, 0.4029], ["Al", 0.2998, 0.0662, 0.7848], ["Al", 0.334, 0.4125, 0.1468], ["Al", 0.5166, 0.9649, 0.7838], ["Sc", 0.4569, 0.6722, 0.2066], ["Sc", 0.4917, 0.3311, 0.418], ["Sc", 0.1147, 0.1756, 0.4941], ["Al", 0.2522, 0.6924, 0.4061], ["O", 0.7665, 0.0956, 0.3949], ["Al", 0.6961, 0.8772, 0.1747], ["Sc", 0.9117, 0.0327, 0.2382], ["O", 0.9845, 0.4569, 0.7168], ["Al", 0.5222, 0.6046, 0.5194], ["O", 0.9634, 0.6161, 0.5605], ["O", 0.7242, 0.986, 0.6458], ["Al", 0.6642, 0.7734, 0.8965], ["O", 0.5774, 0.8111, 0.2507], ["O", 0.8504, 0.9983, 0.8848], ["O", 0.8413, 0.8549, 0.2352], ["O", 0.0076, 0.0979, 0.083], ["Sc", 0.8681, 0.015, 0.5347], ["Al", 0.2363, 0.8042, 0.6098], ["N", 0.1349, 0.8056, 0.4754], ["O", 0.4231, 0.4856, 0.8732], ["O", 0.4059, 0.3104, 0.5896], ["O", 0.2367, 0.6479, 0.6361], ["Sc", 0.1165, 0.514, 0.5926], ["Al", 0.996, 0.7695, 0.5623], ["N", 0.7319, 0.5977, 0.651], ["O", 0.5959, 0.7459, 0.5044], ["O", 0.9411, 0.1889, 0.5518], ["N", 0.5338, 0.2014, 0.2754], ["O", 0.016, 0.8158, 0.9422], ["O", 0.3973, 0.3011, 0.058], ["O", 0.0088, 0.5725, 0.9104], ["Al", 0.9891, 0.6767, 0.0166], ["Sc", 0.7048, 0.5193, 0.0401], ["O", 0.5066, 0.0018, 0.4377], ["O", 0.0152, 0.7677, 0.7203], ["O", 0.6465, 0.3477, 0.0347], ["O", 0.1782, 0.4152, 0.1744], ["O", 0.234, 0.1744, 0.1807], ["N", 0.9972, 0.2349, 0.8169], ["Sc", 0.8936, 0.3053, 0.673], ["Sc", 0.181, 0.0374, 0.0711], ["Al", 0.4258, 0.6276, 0.9588], ["Sc", 0.1955, 0.4139, 0.3555], ["N", 0.1655, 0.035, 0.8873], ["Sc", 0.6094, 0.5144, 0.7688], ["O", 0.7818, 0.1867, 0.9829], ["Al", 0.7596, 0.0675, 0.769], ["O", 0.3926, 0.9505, 0.8813], ["O", 0.1781, 0.3505, 0.539], ["O", 0.2397, 0.8594, 0.0448], ["O", 0.4665, 0.5641, 0.661], ["O", 0.0005, 0.3311, 0.0235], ["O", 0.6173, 0.5647, 0.1896], ["O", 0.8053, 0.5956, 0.3687], ["Sc", 0.4786, 0.8312, 0.3977], ["O", 0.6908, 0.8631, 0.0182], ["Al", 0.3298, 0.5697, 0.7486], ["Al", 0.1437, 0.9474, 0.3864], ["Al", 0.5172, 0.2205, 0.6604], ["Sc", 0.7003, 0.2345, 0.17], ["O", 0.4619, 0.7621, 0.0406], ["O", 0.5989, 0.2193, 0.5214], ["Al", 0.8204, 0.5496, 0.5229], ["Sc", 0.071, 0.2654, 0.1738], ["O", 0.7236, 0.0345, 0.1483], ["Al", 0.7037, 0.2984, 0.8888], ["O", 0.5574, 0.3098, 0.8035], ["Al", 0.4004, 0.1706, 0.172], ["O", 0.5883, 0.4875, 0.4407], ["O", 0.9689, 0.9961, 0.7009], ["O", 0.187, 0.1553, 0.6669], ["Al", 0.7312, 0.0229, 0.9888], ["Sc", 0.1909, 0.843, 0.8686], ["O", 0.3978, 0.0328, 0.1054], ["Al", 0.9324, 0.874, 0.8159], ["O", 0.3693, 0.85, 0.5391], ["N", 0.3116, 0.7734, 0.2733], ["Sc", 0.7049, 0.7931, 0.6324], ["O", 0.1152, 0.9309, 0.2312], ["O", 0.8033, 0.7665, 0.8167], ["Sc", 0.8669, 0.2723, 0.3922], ["O", 0.3685, 0.392, 0.3019], ["Al", 0.3825, 0.0074, 0.5387], ["O", 0.1554, 0.5651, 0.4148], ["O", 0.6278, 0.0465, 0.8664], ["O", 0.6029, 0.6255, 0.9234], ["Al", 0.0687, 0.1018, 0.7714], ["O", 0.4057, 0.6386, 0.4192], ["Al", 0.4252, 0.3291, 0.9013], ["Al", 0.6851, 0.504, 0.3159], ["O", 0.0628, 0.6966, 0.1579], ["O", 0.2494, 0.0513, 0.4539], ["O", 0.885, 0.2092, 0.224], ["Sc", 0.8983, 0.6088, 0.7594], ["O", 0.2355, 0.9151, 0.7096], ["O", 0.7399, 0.366, 0.2867], ["O", 0.8475, 0.6338, 0.0884], ["O", 0.8472, 0.3985, 0.5163], ["Sc", 0.9005, 0.6946, 0.247]]}, "run_times": ["r²SCAN and HSE06 on the channel's crystal in our DFT code (4 atoms): 11 s on 16 vCPUs (Intel Xeon).", "melt and quench of the insulator on the channel with PET-MAD, 10 runs (298 atoms): 1,165 to 2,798 s each on 16 vCPUs (AMD EPYC).", "r²SCAN relaxation of the stack in our DFT code, 10 runs (388 atoms): 379 to 977 s each on 16 vCPUs (AMD EPYC, Intel Xeon).", "melt, quench and vibrations of the glass with PET-MAD, on its energy's gradient, 6 runs (119 atoms): 4,737 to 4,885 s each on 4 vCPUs (AMD EPYC).", "r²SCAN relaxation of the glass in our DFT code, 6 runs (119 atoms): 87 to 179 s each on 16 vCPUs (AMD EPYC, Intel Xeon).", "levels of the glass in our DFT code, once with HSE06 and twice with dielectric-dependent PBE0, 6 runs (119 atoms): 239 to 469 s each on 16 vCPUs (AMD EPYC)."]}